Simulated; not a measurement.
{"formula": "RhP3", "space_group": "Im-3", "property": "Seebeck coefficient against doping and temperature", "of": {"carriers": "holes"}, "method": {"name": "Boltzmann equation at a constant relaxation time, on HSE06's bands with spin–orbit coupling, as our own script fitted them to its levels and r²SCAN's", "program": "The DFT code and BoltzTraP2 26.3.1", "known_error": "In our tests on five undoped semimetals at 300 K, it had the wrong sign in two, and missed the measured coefficients by 8 to 79 μV/K, while it gave another, Fe₂VAl, a false gap of about 1 eV. In later tests with the DFT code on ScAs and WSi₂, whose bands overlap by over 1 eV, it had the right signs, and missed their small coefficients by up to 7 μV/K. Our only test on a doped crystal whose bands overlap by over 0.1 eV in r²SCAN was Cu₃SbSe₄, which is really a semiconductor, and there it missed measured coefficients by up to 370 μV/K."}, "notes": ["BoltzTraP2 interpolated the bands from 390 k-points that symmetry leaves distinct, and misses further points near the edges by about 1 meV.", "Each mass is that of one parabolic band with as many holes and the same conductivity or Seebeck coefficient. Those are of the holes alone, and count the undoped crystal's own among them.", "While one sign of carrier conducts, the coefficient depends on how the relaxation time changes with energy, and not on its length. The second set of values has scattering in proportion to the density of states, which in doped crystals missed measurements by more, nearly always falling short, and sometimes had the wrong sign. Among undoped semimetals it had the measured sign in CoSi, NbP, NbAs, TaAs and ScAs, but on r²SCAN's bands not in Fe₂VAl.", "Doping only moves the Fermi level in the static crystal's bands, which is crude at 10²¹ per cm³. Phonon drag and polarons are left out, and whether the crystal can be so doped or so heated isn't calculated."], "caution": "Some of these results are doubtful; see the notes after them.", "structure": {"cell": {"a": 8.026}, "sites": [["Rh", "8c", 0.25, 0.25, 0.25], ["P", "24g", 0, 0.1396, 0.355]], "relaxed_in": "r²SCAN", "starting_structure": "a calculated one from the Materials Project"}, "values": {"net_doping_per_cm3": [1e+18, 1e+19, 1e+20, 1e+21], "seebeck_coefficient_microvolt_per_K": {"300 K": [-16, 2, 24, null], "600 K": [-1, 9, 45, null], "900 K": [5, 12, 53, null]}, "seebeck_coefficient_with_scattering_by_density_of_states_microvolt_per_K": {"300 K": [48, 38, 7, null], "600 K": [42, 39, 14, null], "900 K": [43, 42, 22, null]}, "conductivity_over_relaxation_time_1e18_per_ohm_m_s": {"300 K": [4.3, 4.3, 13, null], "600 K": [6.8, 7.0, 13, null], "900 K": [9.9, 10, 14, null]}, "undoped_seebeck_coefficient_microvolt_per_K": {"300 K": -18, "600 K": -2, "900 K": 4}, "undoped_seebeck_coefficient_with_scattering_by_density_of_states_microvolt_per_K": {"300 K": 50, "600 K": 43, "900 K": 44}, "undoped_conductivity_over_relaxation_time_1e18_per_ohm_m_s": {"300 K": 4.3, "600 K": 6.8, "900 K": 9.9}, "undoped_carriers_of_each_sign_per_cm3": {"300 K": 2e+19, "600 K": 3.7e+19, "900 K": 6e+19}, "fermi_level_below_the_valence_band_top_eV": {"300 K": [0.2, 0.21, 0.48, null], "600 K": [0.27, 0.28, 0.47, null], "900 K": [0.34, 0.35, 0.48, null]}, "conductivity_mass_in_electron_masses": {"300 K": [0.16, 0.16, 0.22, null], "600 K": [0.18, 0.19, 0.22, null], "900 K": [0.21, 0.21, 0.23, null]}, "seebeck_mass_in_electron_masses": {"300 K": [0.12, 0.12, 0.17, null], "600 K": [0.14, 0.15, 0.17, null], "900 K": [0.16, 0.16, 0.17, null]}, "highest_power_factor_over_relaxation_time_1e10_W_per_m_K2_s": {"300 K": 0.85, "600 K": 2.6, "900 K": 4.7}, "doping_at_that_power_factor_per_cm3": {"300 K": 6e+19, "600 K": 1e+20, "900 K": 2e+20}, "seebeck_coefficient_at_that_power_factor_microvolt_per_K": {"300 K": 31, "600 K": 46, "900 K": 49}, "overlap_of_these_bands_eV": 0.15}, "ground_state": {"method": "r²SCAN", "program": "dft", "energy_above_hull_meV_per_atom": 0, "magnetic_order": "none"}, "notes_on_the_results": {"notes": ["The bands are r²SCAN's, corrected by a fit to HSE06's own levels at 58 k-points. Near the edges the fit misses a point that is left out of it by about 10 meV, on average.", "The bands have an overlap of 0.15 eV, against an overlap of 0.18 eV in r²SCAN with spin–orbit coupling. A narrow gap or an overlap can change much with the method, and these results with it.", "Within 0.3 eV of their top, the valence bands have maxima at Γ (one valley). Near the conduction band's bottom the fit misses one of HSE06's own levels by 48 meV.", "If the real crystal has a gap, even HSE06 may leave it too narrow or closed, since the structure was relaxed without one, which can move the bonds that set it.", "The undoped crystal's own electrons and holes change the coefficient by 10 μV/K or more up to 10¹⁹ per cm³ at 300 K, up to 10¹⁹ at 600 K and up to 10²⁰ at 900 K, and the second set's often at heavier doping and lower temperature too. Those values, of which some even have their sign reversed, hang on the overlap, and on giving electrons and holes the same relaxation time.", "The undoped values hang on the overlap, and the coefficient above all on the assumption that electrons and holes have the same relaxation time. At 300 and 600 K the two sets disagree even in its sign, so the bands alone don't settle it.", "A null Seebeck coefficient at one doping is where the Fermi level would lie over 0.5 eV beyond the overlap, which wasn't calculated.", "The highest power factor is sought among the dopings of 10¹⁷ to 10²¹ per cm³ that give the coefficient the carriers' own sign, and leave the Fermi level within 0.5 eV of the overlap. At 300, 600 and 900 K its coefficient is under 100 μV/K in size, so the carriers' own conduction of heat would leave a poor thermoelectric.", "The remaining notes are on the crystal's structure and ground state.", "The ground state's bands, in r²SCAN, touch or overlap only slightly, and that functional can close a real gap."]}, "run_times": {"this_property": ["r²SCAN+SOC single point with band energies, 10 runs (16 atoms, 6×6×6 k-mesh): from 11 s (bands at 4 k-points) to 43 s (bands at 99 k-points) on 16 vCPUs (AMD EPYC), summing to 4.3 min.", "Gaussian-process model of a hybrid's correction to the bands, 5 runs: 2 to 3 s each on 4 vCPUs (Intel Xeon), summing to 11 s.", "HSE06+SOC single point with band energies, 5 runs (16 atoms, 3×3×3 k-mesh, light settings): from 9.1 min to 12 min (both of those: bands at 9 k-points) on 16 vCPUs (AMD EPYC), summing to 52 min.", "BoltzTraP2, band interpolation and Boltzmann transport (16 atoms, 9 bands, 390 irreducible k-points): 9 s on 4 vCPUs (Intel Xeon).", "BoltzTraP2, band interpolation and search for valleys (16 atoms, 9 bands, 390 irreducible k-points): 7 s on 4 vCPUs (Intel Xeon).", "Together these used 15 vCPU-hours."]}}